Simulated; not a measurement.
{"formula": "YAgSeS", "space_group": "R-3m", "property": "refractive index and optical absorption", "method": {"name": "r²SCAN by independent particles, moved to HSE06's gap, without excitons, local fields, phonons or spin–orbit coupling", "program": "dft", "known_error": "In our tests on 54 crystals with direct gaps over 1.2 eV, it missed the refractive index measured below the gap by 3% on average, while Abbe numbers were about a quarter too high, and absorption near the edge was often only half the measured."}, "notes": ["The onsets share the error of HSE06's gap. In our tests on 80 compounds of Cu or Ag, HSE06 missed the measured gap by 0.35 eV on average, and was usually too narrow.", "The remaining notes are on the crystal's structure and ground state.", "r²SCAN puts Cu's and Ag's filled d levels too high, so such a compound's gap is typically 0.6 to 1.1 eV too narrow, and can close."], "values": {"refractive_index_at_long_wavelengths": 2.66, "electronic_permittivity": 7.08, "refractive_index_at_589_nm": 2.92, "refractive_index_at_589_nm_by_polarisation": {"across c": 2.91, "along c": 2.95}, "birefringence_at_long_wavelengths": 0.024, "birefringence_at_589_nm": 0.039, "abbe_number": null, "onset_of_direct_absorption_at_1_per_μm_eV": 2.53, "onset_above_band_gap_eV": 0.11, "onset_of_direct_absorption_at_10_per_μm_eV": 2.91, "direct_absorption_at_589_nm_per_μm": 0, "efficiency_of_an_ideal_solar_cell_0.5_μm_thick_by_direct_absorption_percent": 11.1}, "structure": {"cell": {"a": 4.402, "c": 33.38}, "sites": [["Ag", "6c", 0, 0, 0.1903], ["Y", "6c", 0, 0, 0.3881], ["Se", "6c", 0, 0, 0.1086], ["S", "6c", 0, 0, 0.3029]], "relaxed_in": "r²SCAN", "starting_structure": "a calculated one from the Alexandria database"}, "ground_state": {"method": "r²SCAN", "program": "dft", "energy_above_hull_meV_per_atom": 58, "magnetic_order": "none"}, "notes_on_the_results": {"notes": ["Every transition is moved up by 0.47 eV, which makes the least direct gap 2.53 eV, as in HSE06. The band gap in HSE06 is 2.42 eV, and without phonons nothing is absorbed between the two.", "The transition across r²SCAN's least direct gap, at Γ, is allowed: its Kane energy 2|p|²/m is 4.66 eV, as a mean over polarisations (5.1 across c and 3.7 along c). That is summed over the 3 transitions within about 0.03 eV of the lowest.", "The polarisations' onsets lie close together: their spread, from where one reaches 1 per μm to where all do, is 0.01 eV.", "Up to 10 eV, the mean ε₂, smoothed by 0.1 eV, has peaks of 8.0 at 3.9 eV and 12 at 5.8 eV.", "The mean index rises by 0.3783 from 656 to 486 nm, for an Abbe number of 5.1, which doesn't count, since the crystal absorbs at or near those wavelengths.", "Sunlight (AM1.5G) offers 7.2 mA/cm² above the band gap of 2.42 eV, of which a film 500 nm thick on a mirror, with no reflection at its front, absorbs 5.7 by direct transitions. With only the radiative loss of a perfect absorber with that gap, a film's efficiency would be 11.1%."]}, "run_times": {"this_property": ["HSE06 single point with band energies (8 atoms, 50 k-points, bands at 3 k-points): 17 s on 16 vCPUs (Intel Xeon).", "r²SCAN single point with independent-particle optics (8 atoms, 100 k-points, 98 bands, k·p interpolation between the k-points): 53 s on 4 vCPUs (Intel Xeon).", "r²SCAN single point with independent-particle optics (8 atoms, 100 k-points, 1 k-point for the optics, 25 empty bands): 11 s on 4 vCPUs (Intel Xeon).", "Together these used 8.8 vCPU-minutes."]}}